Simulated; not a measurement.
{"material": "amorphous Sc₀.₆Zr₀.₄O₁.₂₄N₀.₃₁ on GaN", "family": "amorphous insulators on GaN and silicon carbide", "design": {"channel": "GaN", "host": "Sc", "guest": "Zr", "share": 0.4, "nitrogen": 0.2}, "what": "one periodic stack of amorphous Sc₀.₆Zr₀.₄O₁.₂₄N₀.₃₁ and GaN(0001), with two interfaces", "formula": "Ga120Sc27Zr18H18N135O63", "method": "Quenched from the melt with the learned potential PET-MAD, and partly relaxed in r²SCAN with the channel's inner planes held. The barriers use this stack's line-up, HSE06 edges for the channel, and dielectric-dependent PBE0 edges for the vibrating glass. The channel is two mirrored halves, whose backs are capped with hydrogen and face each other across a gap.", "check_against_measurements": {"summary": "Barriers for holes were compared with 18 photoemission values from three groups, mostly of simple oxides on GaN. A change of insulator within one group's values was 0.63 eV off, against 1.03 eV for predicting no change, but among the metal oxides alone it was hardly better than predicting no change. Barriers for electrons failed the same check (1.6 eV off, no better than no change), and oxynitrides, the interface's own dipole and the other properties are unchecked.", "properties": {"barrier for holes": {"bar": "missed, with an error in a change of 0.63 eV, where 0.5 was allowed and predicting no change gives 1.03", "least_change_taken_as_resolved": "0.65 eV"}}, "failed": {"barrier for electrons": "an error in a change of 1.63 eV, against a bar of 0.50 and 1.60 for predicting no change"}}, "known_limit": "Against 12 measured cases on GaN and SiC, ten of this method's conduction edges were within about 0.8 eV, as often high as low. MgO's was about 3 eV too low, and that of an oxide of Al and Ti 1.5 eV too high. So a change in the barrier for electrons between insulators was no better than predicting none.", "caveats": ["By our own rule, a cell is partly crystallised if its cations' strongest Bragg peak is over half a perfect crystal's. Glassy ones have 0.15 to 0.4 of it, and some lie between.", "The hybrid's gaps of these glasses can miss those of real films by about 2 eV either way. Silica's is 9.9 eV against a measured 8.9 (Afanas'ev and Stesmans, 2000), and MgO's barriers on GaN are 2.3 eV for holes and 0.1 for electrons, against a measured 1.2 and 2.8 (Supardan and colleagues, 2019)."], "quench_ps": 13.8, "partly_crystallised": false, "strongest_bragg_peak_of_the_cations": 0.379, "barriers_ev": {"electrons": 1.016, "holes": 0.159}, "r2scan_gap_at_one_k_point_ev": 1.857, "largest_force_left_ev_angstrom": 0.101, "structure_from_learned_potential": {"lattice_angstrom": [[9.567, 5.524, 0.0], [-9.567, 5.524, 0.0], [0.0, 0.0, 46.765]], "sites_fractional": [["Ga", 0.006, 0.5109, 0.5998], ["Ga", 0.1694, 0.8389, 0.5994], ["Ga", 0.0031, 0.0082, 0.5995], ["Ga", 0.1699, 0.3432, 0.6005], ["Ga", 0.3386, 0.672, 0.6028], ["Ga", 0.3374, 0.1746, 0.5974], ["Ga", 0.5053, 0.509, 0.5981], ["Ga", 0.6709, 0.8402, 0.5997], ["Ga", 0.5032, 0.0057, 0.5992], ["Ga", 0.6697, 0.3419, 0.5986], ["Ga", 0.837, 0.675, 0.6025], ["Ga", 0.8385, 0.1738, 0.5986], ["N", 0.1718, 0.6738, 0.5864], ["N", 0.3366, 0.0056, 0.5861], ["N", 0.1692, 0.1742, 0.586], ["N", 0.3371, 0.5074, 0.5859], ["N", 0.5035, 0.8389, 0.5866], ["N", 0.504, 0.3397, 0.585], ["N", 0.673, 0.6753, 0.5861], ["N", 0.8378, 0.0076, 0.5858], ["N", 0.6701, 0.1734, 0.5864], ["N", 0.8375, 0.5087, 0.5867], ["N", 0.0026, 0.8401, 0.5866], ["N", 0.0026, 0.342, 0.5862], ["Ga", 0.168, 0.6674, 0.5447], ["Ga", 0.3336, 0.0001, 0.5441], ["Ga", 0.1664, 0.1676, 0.5443], ["Ga", 0.3335, 0.5013, 0.5446], ["Ga", 0.4999, 0.833, 0.5448], ["Ga", 0.5007, 0.3343, 0.5436], ["Ga", 0.6682, 0.668, 0.5445], ["Ga", 0.8338, 0.0006, 0.5441], ["Ga", 0.6671, 0.1673, 0.5443], ["Ga", 0.8345, 0.5018, 0.5447], ["Ga", 0.9999, 0.8337, 0.5448], ["Ga", 0.0007, 0.3348, 0.5444], ["N", 0.0, 0.5, 0.5307], ["N", 0.1667, 0.8333, 0.5307], ["N", 0.0, 0.0, 0.5307], ["N", 0.1667, 0.3333, 0.5307], ["N", 0.3333, 0.6667, 0.5307], ["N", 0.3333, 0.1667, 0.5307], ["N", 0.5, 0.5, 0.5307], ["N", 0.6667, 0.8333, 0.5307], ["N", 0.5, 0.0, 0.5307], ["N", 0.6667, 0.3333, 0.5307], ["N", 0.8333, 0.6667, 0.5307], ["N", 0.8333, 0.1667, 0.5307], ["Ga", 0.0, 0.5, 0.4889], ["Ga", 0.1667, 0.8333, 0.4889], ["Ga", 0.0, 0.0, 0.4889], ["Ga", 0.1667, 0.3333, 0.4889], ["Ga", 0.3333, 0.6667, 0.4889], ["Ga", 0.3333, 0.1667, 0.4889], ["Ga", 0.5, 0.5, 0.4889], ["Ga", 0.6667, 0.8333, 0.4889], ["Ga", 0.5, 0.0, 0.4889], ["Ga", 0.6667, 0.3333, 0.4889], ["Ga", 0.8333, 0.6667, 0.4889], ["Ga", 0.8333, 0.1667, 0.4889], ["N", 0.1667, 0.6667, 0.4752], ["N", 0.3333, 1.0, 0.4752], ["N", 0.1667, 0.1667, 0.4752], ["N", 0.3333, 0.5, 0.4752], ["N", 0.5, 0.8333, 0.4752], ["N", 0.5, 0.3333, 0.4752], ["N", 0.6667, 0.6667, 0.4752], ["N", 0.8333, 1.0, 0.4752], ["N", 0.6667, 0.1667, 0.4752], ["N", 0.8333, 0.5, 0.4752], ["N", 0.0, 0.8333, 0.4752], ["N", 1.0, 0.3333, 0.4752], ["Ga", 0.1667, 0.6667, 0.4334], ["Ga", 0.3333, 1.0, 0.4334], ["Ga", 0.1667, 0.1667, 0.4334], ["Ga", 0.3333, 0.5, 0.4334], ["Ga", 0.5, 0.8333, 0.4334], ["Ga", 0.5, 0.3333, 0.4334], ["Ga", 0.6667, 0.6667, 0.4334], ["Ga", 0.8333, 1.0, 0.4334], ["Ga", 0.6667, 0.1667, 0.4334], ["Ga", 0.8333, 0.5, 0.4334], ["Ga", 0.0, 0.8333, 0.4334], ["Ga", 1.0, 0.3333, 0.4334], ["N", 0.0, 0.5, 0.4197], ["N", 0.1667, 0.8333, 0.4197], ["N", 0.0, 0.0, 0.4197], ["N", 0.1667, 0.3333, 0.4197], ["N", 0.3333, 0.6667, 0.4197], ["N", 0.3333, 0.1667, 0.4197], ["N", 0.5, 0.5, 0.4197], ["N", 0.6667, 0.8333, 0.4197], ["N", 0.5, 0.0, 0.4197], ["N", 0.6667, 0.3333, 0.4197], ["N", 0.8333, 0.6667, 0.4197], ["N", 0.8333, 0.1667, 0.4197], ["Ga", 0.0, 0.5, 0.3778], ["Ga", 0.1667, 0.8333, 0.3778], ["Ga", 0.0, 0.0, 0.3778], ["Ga", 0.1667, 0.3333, 0.3778], ["Ga", 0.3333, 0.6667, 0.3778], ["Ga", 0.3333, 0.1667, 0.3778], ["Ga", 0.5, 0.5, 0.3778], ["Ga", 0.6667, 0.8333, 0.3778], ["Ga", 0.5, 0.0, 0.3778], ["Ga", 0.6667, 0.3333, 0.3778], ["Ga", 0.8333, 0.6667, 0.3778], ["Ga", 0.8333, 0.1667, 0.3778], ["N", 0.1667, 0.6667, 0.3641], ["N", 0.3333, 1.0, 0.3641], ["N", 0.1667, 0.1667, 0.3641], ["N", 0.3333, 0.5, 0.3641], ["N", 0.5, 0.8333, 0.3641], ["N", 0.5, 0.3333, 0.3641], ["N", 0.6667, 0.6667, 0.3641], ["N", 0.8333, 1.0, 0.3641], ["N", 0.6667, 0.1667, 0.3641], ["N", 0.8333, 0.5, 0.3641], ["N", 0.0, 0.8333, 0.3641], ["N", 1.0, 0.3333, 0.3641], ["H", 0.3333, 1.0, 0.3423], ["H", 0.1667, 0.1667, 0.3423], ["H", 0.3333, 0.5, 0.3423], ["H", 0.5, 0.8333, 0.3423], ["H", 0.6667, 0.6667, 0.3423], ["H", 0.6667, 0.1667, 0.3423], ["H", 0.8333, 0.5, 0.3423], ["H", 0.0, 0.8333, 0.3423], ["H", 1.0, 0.3333, 0.3423], ["Ga", 0.0078, 0.4955, 0.0008], ["Ga", 0.1676, 0.8276, 0.9957], ["Ga", 0.9941, 0.994, 0.998], ["Ga", 0.1714, 0.3314, 0.0065], ["Ga", 0.3378, 0.6649, 0.9987], ["Ga", 0.329, 0.1586, 0.9998], ["Ga", 0.5221, 0.4979, 0.9995], ["Ga", 0.6665, 0.8374, 0.9973], ["Ga", 0.4939, 0.9979, 0.0019], ["Ga", 0.6691, 0.3465, 0.0003], ["Ga", 0.8191, 0.647, 0.9998], ["Ga", 0.8335, 0.1711, 0.0031], ["N", 0.1721, 0.6669, 0.0128], ["N", 0.3243, 0.9918, 0.0137], ["N", 0.1619, 0.1593, 0.0135], ["N", 0.3441, 0.4978, 0.0113], ["N", 0.4998, 0.8325, 0.0136], ["N", 0.4921, 0.3226, 0.0148], ["N", 0.6684, 0.6747, 0.0143], ["N", 0.8331, 0.001, 0.0133], ["N", 0.6622, 0.1706, 0.0136], ["N", 0.8447, 0.4972, 0.0153], ["N", 0.9952, 0.8234, 0.0097], ["N", 0.0057, 0.331, 0.0159], ["Ga", 0.1678, 0.668, 0.0548], ["Ga", 0.3314, 0.9982, 0.0554], ["Ga", 0.1659, 0.164, 0.056], ["Ga", 0.3369, 0.502, 0.0554], ["Ga", 0.5007, 0.8331, 0.0552], ["Ga", 0.4987, 0.3316, 0.056], ["Ga", 0.6672, 0.6687, 0.0556], ["Ga", 0.8331, 0.999, 0.0551], ["Ga", 0.6653, 0.1676, 0.0556], ["Ga", 0.8348, 0.4996, 0.0562], ["Ga", 0.9998, 0.8313, 0.0538], ["Ga", 0.9997, 0.3336, 0.0572], ["N", 0.0, 0.5, 0.0692], ["N", 0.1667, 0.8333, 0.0692], ["N", 0.0, 0.0, 0.0692], ["N", 0.1667, 0.3333, 0.0692], ["N", 0.3333, 0.6667, 0.0692], ["N", 0.3333, 0.1667, 0.0692], ["N", 0.5, 0.5, 0.0692], ["N", 0.6667, 0.8333, 0.0692], ["N", 0.5, 0.0, 0.0692], ["N", 0.6667, 0.3333, 0.0692], ["N", 0.8333, 0.6667, 0.0692], ["N", 0.8333, 0.1667, 0.0692], ["Ga", 0.0, 0.5, 0.1111], ["Ga", 0.1667, 0.8333, 0.1111], ["Ga", 0.0, 0.0, 0.1111], ["Ga", 0.1667, 0.3333, 0.1111], ["Ga", 0.3333, 0.6667, 0.1111], ["Ga", 0.3333, 0.1667, 0.1111], ["Ga", 0.5, 0.5, 0.1111], ["Ga", 0.6667, 0.8333, 0.1111], ["Ga", 0.5, 0.0, 0.1111], ["Ga", 0.6667, 0.3333, 0.1111], ["Ga", 0.8333, 0.6667, 0.1111], ["Ga", 0.8333, 0.1667, 0.1111], ["N", 0.1667, 0.6667, 0.1248], ["N", 0.3333, 1.0, 0.1248], ["N", 0.1667, 0.1667, 0.1248], ["N", 0.3333, 0.5, 0.1248], ["N", 0.5, 0.8333, 0.1248], ["N", 0.5, 0.3333, 0.1248], ["N", 0.6667, 0.6667, 0.1248], ["N", 0.8333, 1.0, 0.1248], ["N", 0.6667, 0.1667, 0.1248], ["N", 0.8333, 0.5, 0.1248], ["N", 0.0, 0.8333, 0.1248], ["N", 1.0, 0.3333, 0.1248], ["Ga", 0.1667, 0.6667, 0.1666], ["Ga", 0.3333, 1.0, 0.1666], ["Ga", 0.1667, 0.1667, 0.1666], ["Ga", 0.3333, 0.5, 0.1666], ["Ga", 0.5, 0.8333, 0.1666], ["Ga", 0.5, 0.3333, 0.1666], ["Ga", 0.6667, 0.6667, 0.1666], ["Ga", 0.8333, 1.0, 0.1666], ["Ga", 0.6667, 0.1667, 0.1666], ["Ga", 0.8333, 0.5, 0.1666], ["Ga", 0.0, 0.8333, 0.1666], ["Ga", 1.0, 0.3333, 0.1666], ["N", 0.0, 0.5, 0.1803], ["N", 0.1667, 0.8333, 0.1803], ["N", 0.0, 0.0, 0.1803], ["N", 0.1667, 0.3333, 0.1803], ["N", 0.3333, 0.6667, 0.1803], ["N", 0.3333, 0.1667, 0.1803], ["N", 0.5, 0.5, 0.1803], ["N", 0.6667, 0.8333, 0.1803], ["N", 0.5, 0.0, 0.1803], ["N", 0.6667, 0.3333, 0.1803], ["N", 0.8333, 0.6667, 0.1803], ["N", 0.8333, 0.1667, 0.1803], ["Ga", 0.0, 0.5, 0.2221], ["Ga", 0.1667, 0.8333, 0.2221], ["Ga", 0.0, 0.0, 0.2221], ["Ga", 0.1667, 0.3333, 0.2221], ["Ga", 0.3333, 0.6667, 0.2221], ["Ga", 0.3333, 0.1667, 0.2221], ["Ga", 0.5, 0.5, 0.2221], ["Ga", 0.6667, 0.8333, 0.2221], ["Ga", 0.5, 0.0, 0.2221], ["Ga", 0.6667, 0.3333, 0.2221], ["Ga", 0.8333, 0.6667, 0.2221], ["Ga", 0.8333, 0.1667, 0.2221], ["N", 0.1667, 0.6667, 0.2358], ["N", 0.3333, 1.0, 0.2358], ["N", 0.1667, 0.1667, 0.2358], ["N", 0.3333, 0.5, 0.2358], ["N", 0.5, 0.8333, 0.2358], ["N", 0.5, 0.3333, 0.2358], ["N", 0.6667, 0.6667, 0.2358], ["N", 0.8333, 1.0, 0.2358], ["N", 0.6667, 0.1667, 0.2358], ["N", 0.8333, 0.5, 0.2358], ["N", 0.0, 0.8333, 0.2358], ["N", 1.0, 0.3333, 0.2358], ["H", 0.3333, 1.0, 0.2576], ["H", 0.1667, 0.1667, 0.2576], ["H", 0.3333, 0.5, 0.2576], ["H", 0.5, 0.8333, 0.2576], ["H", 0.6667, 0.6667, 0.2576], ["H", 0.6667, 0.1667, 0.2576], ["H", 0.8333, 0.5, 0.2576], ["H", 0.0, 0.8333, 0.2576], ["H", 1.0, 0.3333, 0.2576], ["O", 0.5086, 0.0194, 0.6397], ["Zr", 0.6309, 0.6108, 0.7684], ["O", 0.8848, 0.2221, 0.7999], ["Sc", 0.3417, 0.3628, 0.6576], ["N", 0.6735, 0.4951, 0.9733], ["N", 0.466, 0.6372, 0.8538], ["Zr", 0.7515, 0.3746, 0.7271], ["Sc", 0.9846, 0.3044, 0.9351], ["N", 0.3277, 0.6792, 0.6424], ["Sc", 0.0075, 0.6903, 0.6653], ["Zr", 0.1921, 0.8974, 0.7189], ["N", 0.6669, 0.8596, 0.9569], ["Sc", 0.8308, 0.9044, 0.9272], ["Sc", 0.6679, 0.5308, 0.6649], ["N", 0.3253, 0.7655, 0.9041], ["O", 0.3713, 0.9415, 0.7442], ["O", 0.4575, 0.5492, 0.7401], ["Sc", 0.6864, 0.5184, 0.9303], ["Zr", 0.2921, 0.5133, 0.7761], ["Sc", 0.0625, 0.6213, 0.7694], ["N", 0.7852, 0.1605, 0.7368], ["O", 0.7742, 0.7377, 0.8533], ["O", 0.3384, 0.0213, 0.6847], ["Sc", 0.1868, 0.8716, 0.8197], ["O", 0.5561, 0.2127, 0.7354], ["Sc", 0.8103, 0.5884, 0.8242], ["O", 0.338, 0.6539, 0.959], ["N", 0.1764, 0.3383, 0.748], ["O", 0.6975, 0.8714, 0.6388], ["Zr", 0.3676, 0.9557, 0.9262], ["O", 0.5161, 0.8769, 0.6905], ["Zr", 0.888, 0.4235, 0.8754], ["O", 0.9956, 0.9979, 0.9583], ["Sc", 0.6467, 0.7835, 0.8255], ["O", 0.27, 0.6851, 0.7641], ["O", 0.2448, 0.0966, 0.7344], ["O", 0.4935, 0.3476, 0.687], ["O", 0.1928, 0.1993, 0.6856], ["O", 0.6615, 0.6876, 0.687], ["O", 0.0044, 0.522, 0.6411], ["O", 0.3437, 0.1826, 0.6378], ["O", 0.0342, 0.871, 0.6877], ["O", 0.7877, 0.3963, 0.8283], ["O", 0.0429, 0.4777, 0.9631], ["O", 0.8372, 0.0982, 0.9159], ["Zr", 0.4552, 0.8505, 0.7791], ["Zr", 0.9607, 0.2766, 0.7596], ["Sc", 0.4341, 0.4505, 0.8326], ["N", 0.9673, 0.059, 0.7627], ["Zr", 0.6999, 0.1748, 0.8222], ["O", 0.8296, 0.2116, 0.965], ["Zr", 0.3138, 0.6897, 0.8612], ["O", 0.2135, 0.0239, 0.7915], ["Sc", 0.3426, 0.8417, 0.6627], ["O", 0.9373, 0.449, 0.7467], ["N", 0.4932, 0.6852, 0.7918], ["O", 0.7114, 0.3836, 0.9018], ["O", 0.1812, 0.7286, 0.6918], ["O", 0.7884, 0.7567, 0.7984], ["O", 0.928, 0.6186, 0.863], ["O", 0.1243, 0.519, 0.8537], ["Sc", 0.4947, 0.677, 0.7033], ["Sc", 0.1734, 0.0247, 0.6604], ["O", 0.0169, 0.4666, 0.9091], ["O", 0.5872, 0.1462, 0.858], ["Sc", 0.7092, 0.0496, 0.879], ["O", 0.6781, 0.9708, 0.8363], ["N", 0.2296, 0.3476, 0.8119], ["O", 0.3036, 0.1337, 0.9612], ["O", 0.0064, 0.0199, 0.6404], ["Sc", 0.523, 0.2405, 0.8839], ["O", 0.6547, 0.8355, 0.8976], ["Zr", 0.5065, 0.1905, 0.6665], ["O", 0.392, 0.3028, 0.7661], ["Zr", 0.8413, 0.3439, 0.663], ["O", 0.1506, 0.2819, 0.9343], ["N", 0.8785, 0.2439, 0.8587], ["O", 0.5155, 0.4996, 0.6372], ["Zr", 0.4127, 0.1247, 0.7671], ["N", 0.5294, 0.0651, 0.7925], ["O", 0.7796, 0.7838, 0.7449], ["Sc", 0.1693, 0.634, 0.9368], ["N", 0.1662, 0.3498, 0.6405], ["O", 0.5896, 0.8846, 0.7453], ["O", 0.1229, 0.9091, 0.854], ["O", 0.0076, 0.7077, 0.8022], ["O", 0.5323, 0.5629, 0.9218], ["Sc", 0.499, 0.7238, 0.9313], ["O", 0.0917, 0.4702, 0.7908], ["Sc", 0.6719, 0.0079, 0.6622], ["Zr", 0.8054, 0.9789, 0.7337], ["O", 0.6046, 0.5084, 0.8086], ["O", 0.8394, 0.1792, 0.6395], ["O", 0.171, 0.8514, 0.6396], ["O", 0.9977, 0.3482, 0.6852], ["Zr", 0.0494, 0.3489, 0.8278], ["O", 0.3322, 0.49, 0.6903], ["O", 0.1901, 0.8151, 0.9546], ["Sc", 0.9491, 0.8597, 0.7719], ["O", 0.0156, 0.9742, 0.9029], ["O", 0.0505, 0.7783, 0.7474], ["O", 0.5079, 0.4033, 0.8671], ["O", 0.3227, 0.8023, 0.8262], ["N", 0.8409, 0.6839, 0.6431], ["O", 0.8143, 0.7058, 0.9125], ["Sc", 0.6082, 0.6362, 0.8824], ["O", 0.668, 0.3446, 0.6393], ["O", 0.7072, 0.4952, 0.7502], ["N", 0.672, 0.1879, 0.6859], ["O", 0.5689, 0.0559, 0.9098], ["O", 0.4866, 0.9992, 0.9622], ["O", 0.8236, 0.495, 0.6889], ["Sc", 0.834, 0.8461, 0.6642], ["Zr", 0.9521, 0.8049, 0.8765], ["Sc", 0.6774, 0.0517, 0.9449], ["O", 0.8389, 0.0097, 0.6892], ["Sc", 0.572, 0.0424, 0.7226], ["O", 0.3357, 0.1019, 0.9059], ["Zr", 0.1676, 0.116, 0.9316], ["Sc", 0.1781, 0.1847, 0.779], ["Zr", 0.3204, 0.3223, 0.7237], ["Sc", 0.0186, 0.1925, 0.6665], ["Sc", 0.182, 0.5161, 0.6648]]}, "structure_after_r2scan": {"lattice_angstrom": [[9.567, 5.524, 0.0], [-9.567, 5.524, 0.0], [0.0, 0.0, 46.765]], "sites_fractional": [["Ga", 0.003, 0.5071, 0.6001], ["Ga", 0.1667, 0.8357, 0.5996], ["Ga", 0.0009, 0.0051, 0.5999], ["Ga", 0.168, 0.3401, 0.601], ["Ga", 0.3347, 0.6688, 0.6027], ["Ga", 0.3349, 0.1714, 0.5979], ["Ga", 0.5028, 0.5057, 0.5985], ["Ga", 0.6688, 0.8374, 0.5999], ["Ga", 0.5011, 0.0026, 0.5994], ["Ga", 0.667, 0.3383, 0.599], ["Ga", 0.8342, 0.6716, 0.6027], ["Ga", 0.8362, 0.1708, 0.599], ["N", 0.1681, 0.6707, 0.5863], ["N", 0.3345, 0.0028, 0.5863], ["N", 0.1672, 0.1711, 0.5862], ["N", 0.3353, 0.5045, 0.5861], ["N", 0.5016, 0.8364, 0.5867], ["N", 0.5017, 0.3366, 0.5853], ["N", 0.6704, 0.6723, 0.5863], ["N", 0.836, 0.0051, 0.5859], ["N", 0.6681, 0.1705, 0.5865], ["N", 0.8347, 0.5051, 0.5869], ["N", 0.0004, 0.8376, 0.5868], ["N", 0.0004, 0.3391, 0.5864], ["Ga", 0.1674, 0.667, 0.5448], ["Ga", 0.3333, 0.9999, 0.5444], ["Ga", 0.1662, 0.1674, 0.5446], ["Ga", 0.3333, 0.5009, 0.5448], ["Ga", 0.4997, 0.8328, 0.545], ["Ga", 0.5004, 0.334, 0.5439], ["Ga", 0.6679, 0.6677, 0.5447], ["Ga", 0.8337, 0.0004, 0.5444], ["Ga", 0.6668, 0.1671, 0.5445], ["Ga", 0.8341, 0.5015, 0.545], ["Ga", 0.9996, 0.8335, 0.545], ["Ga", 0.0005, 0.3345, 0.5446], ["N", 0.0, 0.5, 0.5307], ["N", 0.1667, 0.8333, 0.5307], ["N", 0.0, 0.0, 0.5307], ["N", 0.1667, 0.3333, 0.5307], ["N", 0.3333, 0.6667, 0.5307], ["N", 0.3333, 0.1667, 0.5307], ["N", 0.5, 0.5, 0.5307], ["N", 0.6667, 0.8333, 0.5307], ["N", 0.5, 0.0, 0.5307], ["N", 0.6667, 0.3333, 0.5307], ["N", 0.8333, 0.6667, 0.5307], ["N", 0.8333, 0.1667, 0.5307], ["Ga", 0.0, 0.5, 0.4889], ["Ga", 0.1667, 0.8333, 0.4889], ["Ga", 0.0, 0.0, 0.4889], ["Ga", 0.1667, 0.3333, 0.4889], ["Ga", 0.3333, 0.6667, 0.4889], ["Ga", 0.3333, 0.1667, 0.4889], ["Ga", 0.5, 0.5, 0.4889], ["Ga", 0.6667, 0.8333, 0.4889], ["Ga", 0.5, 0.0, 0.4889], ["Ga", 0.6667, 0.3333, 0.4889], ["Ga", 0.8333, 0.6667, 0.4889], ["Ga", 0.8333, 0.1667, 0.4889], ["N", 0.1667, 0.6667, 0.4752], ["N", 0.3333, 1.0, 0.4752], ["N", 0.1667, 0.1667, 0.4752], ["N", 0.3333, 0.5, 0.4752], ["N", 0.5, 0.8333, 0.4752], ["N", 0.5, 0.3333, 0.4752], ["N", 0.6667, 0.6667, 0.4752], ["N", 0.8333, 1.0, 0.4752], ["N", 0.6667, 0.1667, 0.4752], ["N", 0.8333, 0.5, 0.4752], ["N", 0.0, 0.8333, 0.4752], ["N", 1.0, 0.3333, 0.4752], ["Ga", 0.1667, 0.6667, 0.4334], ["Ga", 0.3333, 1.0, 0.4334], ["Ga", 0.1667, 0.1667, 0.4334], ["Ga", 0.3333, 0.5, 0.4334], ["Ga", 0.5, 0.8333, 0.4334], ["Ga", 0.5, 0.3333, 0.4334], ["Ga", 0.6667, 0.6667, 0.4334], ["Ga", 0.8333, 1.0, 0.4334], ["Ga", 0.6667, 0.1667, 0.4334], ["Ga", 0.8333, 0.5, 0.4334], ["Ga", 0.0, 0.8333, 0.4334], ["Ga", 1.0, 0.3333, 0.4334], ["N", 0.0, 0.5, 0.4197], ["N", 0.1667, 0.8333, 0.4197], ["N", 0.0, 0.0, 0.4197], ["N", 0.1667, 0.3333, 0.4197], ["N", 0.3333, 0.6667, 0.4197], ["N", 0.3333, 0.1667, 0.4197], ["N", 0.5, 0.5, 0.4197], ["N", 0.6667, 0.8333, 0.4197], ["N", 0.5, 0.0, 0.4197], ["N", 0.6667, 0.3333, 0.4197], ["N", 0.8333, 0.6667, 0.4197], ["N", 0.8333, 0.1667, 0.4197], ["Ga", 0.0, 0.5, 0.3778], ["Ga", 0.1667, 0.8333, 0.3778], ["Ga", 0.0, 0.0, 0.3778], ["Ga", 0.1667, 0.3333, 0.3778], ["Ga", 0.3333, 0.6667, 0.3778], ["Ga", 0.3333, 0.1667, 0.3778], ["Ga", 0.5, 0.5, 0.3778], ["Ga", 0.6667, 0.8333, 0.3778], ["Ga", 0.5, 0.0, 0.3778], ["Ga", 0.6667, 0.3333, 0.3778], ["Ga", 0.8333, 0.6667, 0.3778], ["Ga", 0.8333, 0.1667, 0.3778], ["N", 0.1667, 0.6667, 0.3641], ["N", 0.3333, 1.0, 0.3641], ["N", 0.1667, 0.1667, 0.3641], ["N", 0.3333, 0.5, 0.3641], ["N", 0.5, 0.8333, 0.3641], ["N", 0.5, 0.3333, 0.3641], ["N", 0.6667, 0.6667, 0.3641], ["N", 0.8333, 1.0, 0.3641], ["N", 0.6667, 0.1667, 0.3641], ["N", 0.8333, 0.5, 0.3641], ["N", 0.0, 0.8333, 0.3641], ["N", 1.0, 0.3333, 0.3641], ["H", 0.3333, 1.0, 0.3423], ["H", 0.1667, 0.1667, 0.3423], ["H", 0.3333, 0.5, 0.3423], ["H", 0.5, 0.8333, 0.3423], ["H", 0.6667, 0.6667, 0.3423], ["H", 0.6667, 0.1667, 0.3423], ["H", 0.8333, 0.5, 0.3423], ["H", 0.0, 0.8333, 0.3423], ["H", 1.0, 0.3333, 0.3423], ["Ga", 0.0064, 0.4945, 0.0007], ["Ga", 0.1657, 0.826, 0.9957], ["Ga", 0.9922, 0.9923, 0.9981], ["Ga", 0.17, 0.3303, 0.005], ["Ga", 0.3364, 0.664, 0.9986], ["Ga", 0.327, 0.1561, 0.9997], ["Ga", 0.5207, 0.4966, 0.9992], ["Ga", 0.6647, 0.8362, 0.9974], ["Ga", 0.4922, 0.9963, 0.0019], ["Ga", 0.6682, 0.3454, 1.0], ["Ga", 0.8176, 0.6456, 0.9996], ["Ga", 0.8319, 0.1701, 0.0029], ["N", 0.1709, 0.6655, 0.0129], ["N", 0.3231, 0.9902, 0.0139], ["N", 0.1608, 0.1587, 0.0133], ["N", 0.3427, 0.4966, 0.0113], ["N", 0.4982, 0.8313, 0.0137], ["N", 0.4907, 0.321, 0.0147], ["N", 0.6673, 0.6732, 0.0144], ["N", 0.8319, 0.0005, 0.0134], ["N", 0.6607, 0.1694, 0.0136], ["N", 0.8433, 0.496, 0.0153], ["N", 0.994, 0.8222, 0.01], ["N", 0.0047, 0.3298, 0.0156], ["Ga", 0.1677, 0.6679, 0.0546], ["Ga", 0.3313, 0.9981, 0.0553], ["Ga", 0.1658, 0.1643, 0.0556], ["Ga", 0.3365, 0.5014, 0.0551], ["Ga", 0.5004, 0.8329, 0.0551], ["Ga", 0.4985, 0.3315, 0.0557], ["Ga", 0.667, 0.6687, 0.0555], ["Ga", 0.8329, 0.999, 0.055], ["Ga", 0.665, 0.1676, 0.0554], ["Ga", 0.8348, 0.4997, 0.0561], ["Ga", 0.9996, 0.8309, 0.0537], ["Ga", 0.9999, 0.3334, 0.0569], ["N", 0.0, 0.5, 0.0692], ["N", 0.1667, 0.8333, 0.0692], ["N", 0.0, 0.0, 0.0692], ["N", 0.1667, 0.3333, 0.0692], ["N", 0.3333, 0.6667, 0.0692], ["N", 0.3333, 0.1667, 0.0692], ["N", 0.5, 0.5, 0.0692], ["N", 0.6667, 0.8333, 0.0692], ["N", 0.5, 0.0, 0.0692], ["N", 0.6667, 0.3333, 0.0692], ["N", 0.8333, 0.6667, 0.0692], ["N", 0.8333, 0.1667, 0.0692], ["Ga", 0.0, 0.5, 0.1111], ["Ga", 0.1667, 0.8333, 0.1111], ["Ga", 0.0, 0.0, 0.1111], ["Ga", 0.1667, 0.3333, 0.1111], ["Ga", 0.3333, 0.6667, 0.1111], ["Ga", 0.3333, 0.1667, 0.1111], ["Ga", 0.5, 0.5, 0.1111], ["Ga", 0.6667, 0.8333, 0.1111], ["Ga", 0.5, 0.0, 0.1111], ["Ga", 0.6667, 0.3333, 0.1111], ["Ga", 0.8333, 0.6667, 0.1111], ["Ga", 0.8333, 0.1667, 0.1111], ["N", 0.1667, 0.6667, 0.1248], ["N", 0.3333, 1.0, 0.1248], ["N", 0.1667, 0.1667, 0.1248], ["N", 0.3333, 0.5, 0.1248], ["N", 0.5, 0.8333, 0.1248], ["N", 0.5, 0.3333, 0.1248], ["N", 0.6667, 0.6667, 0.1248], ["N", 0.8333, 1.0, 0.1248], ["N", 0.6667, 0.1667, 0.1248], ["N", 0.8333, 0.5, 0.1248], ["N", 0.0, 0.8333, 0.1248], ["N", 1.0, 0.3333, 0.1248], ["Ga", 0.1667, 0.6667, 0.1666], ["Ga", 0.3333, 1.0, 0.1666], ["Ga", 0.1667, 0.1667, 0.1666], ["Ga", 0.3333, 0.5, 0.1666], ["Ga", 0.5, 0.8333, 0.1666], ["Ga", 0.5, 0.3333, 0.1666], ["Ga", 0.6667, 0.6667, 0.1666], ["Ga", 0.8333, 1.0, 0.1666], ["Ga", 0.6667, 0.1667, 0.1666], ["Ga", 0.8333, 0.5, 0.1666], ["Ga", 0.0, 0.8333, 0.1666], ["Ga", 1.0, 0.3333, 0.1666], ["N", 0.0, 0.5, 0.1803], ["N", 0.1667, 0.8333, 0.1803], ["N", 0.0, 0.0, 0.1803], ["N", 0.1667, 0.3333, 0.1803], ["N", 0.3333, 0.6667, 0.1803], ["N", 0.3333, 0.1667, 0.1803], ["N", 0.5, 0.5, 0.1803], ["N", 0.6667, 0.8333, 0.1803], ["N", 0.5, 0.0, 0.1803], ["N", 0.6667, 0.3333, 0.1803], ["N", 0.8333, 0.6667, 0.1803], ["N", 0.8333, 0.1667, 0.1803], ["Ga", 0.0, 0.5, 0.2221], ["Ga", 0.1667, 0.8333, 0.2221], ["Ga", 0.0, 0.0, 0.2221], ["Ga", 0.1667, 0.3333, 0.2221], ["Ga", 0.3333, 0.6667, 0.2221], ["Ga", 0.3333, 0.1667, 0.2221], ["Ga", 0.5, 0.5, 0.2221], ["Ga", 0.6667, 0.8333, 0.2221], ["Ga", 0.5, 0.0, 0.2221], ["Ga", 0.6667, 0.3333, 0.2221], ["Ga", 0.8333, 0.6667, 0.2221], ["Ga", 0.8333, 0.1667, 0.2221], ["N", 0.1667, 0.6667, 0.2358], ["N", 0.3333, 1.0, 0.2358], ["N", 0.1667, 0.1667, 0.2358], ["N", 0.3333, 0.5, 0.2358], ["N", 0.5, 0.8333, 0.2358], ["N", 0.5, 0.3333, 0.2358], ["N", 0.6667, 0.6667, 0.2358], ["N", 0.8333, 1.0, 0.2358], ["N", 0.6667, 0.1667, 0.2358], ["N", 0.8333, 0.5, 0.2358], ["N", 0.0, 0.8333, 0.2358], ["N", 1.0, 0.3333, 0.2358], ["H", 0.3333, 1.0, 0.2576], ["H", 0.1667, 0.1667, 0.2576], ["H", 0.3333, 0.5, 0.2576], ["H", 0.5, 0.8333, 0.2576], ["H", 0.6667, 0.6667, 0.2576], ["H", 0.6667, 0.1667, 0.2576], ["H", 0.8333, 0.5, 0.2576], ["H", 0.0, 0.8333, 0.2576], ["H", 1.0, 0.3333, 0.2576], ["O", 0.5047, 0.0128, 0.6399], ["Zr", 0.6216, 0.6006, 0.7692], ["O", 0.8747, 0.2123, 0.8006], ["Sc", 0.338, 0.3573, 0.6586], ["N", 0.6727, 0.494, 0.9734], ["N", 0.4548, 0.6283, 0.8541], ["Zr", 0.7409, 0.3659, 0.7273], ["Sc", 0.9762, 0.3001, 0.935], ["N", 0.3198, 0.6725, 0.642], ["Sc", 0.003, 0.6827, 0.6654], ["Zr", 0.1851, 0.8869, 0.7191], ["N", 0.6618, 0.8562, 0.9572], ["Sc", 0.825, 0.9011, 0.927], ["Sc", 0.6625, 0.5242, 0.6655], ["N", 0.3178, 0.7623, 0.9045], ["O", 0.3619, 0.9289, 0.7448], ["O", 0.4476, 0.536, 0.7411], ["Sc", 0.6809, 0.5151, 0.9301], ["Zr", 0.2817, 0.5038, 0.7766], ["Sc", 0.0502, 0.6087, 0.77], ["N", 0.7751, 0.1452, 0.7373], ["O", 0.7633, 0.7312, 0.8539], ["O", 0.3337, 0.0127, 0.685], ["Sc", 0.1759, 0.8605, 0.8199], ["O", 0.5481, 0.202, 0.7365], ["Sc", 0.8004, 0.5803, 0.8248], ["O", 0.3335, 0.6512, 0.9592], ["N", 0.1648, 0.3251, 0.7489], ["O", 0.6945, 0.8664, 0.6389], ["Zr", 0.3604, 0.953, 0.9266], ["O", 0.5107, 0.8685, 0.6906], ["Zr", 0.8802, 0.4176, 0.8755], ["O", 0.9892, 0.9912, 0.9586], ["Sc", 0.637, 0.7759, 0.8257], ["O", 0.2587, 0.6731, 0.7643], ["O", 0.2372, 0.0861, 0.7339], ["O", 0.4902, 0.3411, 0.6874], ["O", 0.1874, 0.1929, 0.6859], ["O", 0.656, 0.681, 0.6875], ["O", 0.9992, 0.5149, 0.6411], ["O", 0.3385, 0.1765, 0.6383], ["O", 0.0288, 0.8624, 0.6878], ["O", 0.7817, 0.3891, 0.8285], ["O", 0.037, 0.4739, 0.9633], ["O", 0.8302, 0.0936, 0.9162], ["Zr", 0.4432, 0.8395, 0.7794], ["Zr", 0.9491, 0.2639, 0.7601], ["Sc", 0.4226, 0.4403, 0.8335], ["N", 0.9576, 0.0466, 0.7632], ["Zr", 0.6889, 0.1655, 0.8218], ["O", 0.8224, 0.2078, 0.9651], ["Zr", 0.3043, 0.6827, 0.861], ["O", 0.1968, 0.0087, 0.7915], ["Sc", 0.3388, 0.8352, 0.663], ["O", 0.9237, 0.435, 0.7476], ["N", 0.4814, 0.6741, 0.7924], ["O", 0.7046, 0.3775, 0.9028], ["O", 0.1763, 0.7195, 0.6916], ["O", 0.7786, 0.7461, 0.7991], ["O", 0.9147, 0.6117, 0.8636], ["O", 0.1131, 0.5134, 0.8539], ["Sc", 0.4909, 0.671, 0.7049], ["Sc", 0.1688, 0.0182, 0.6612], ["O", 0.0107, 0.463, 0.9092], ["O", 0.5813, 0.143, 0.8582], ["Sc", 0.7008, 0.0461, 0.8789], ["O", 0.667, 0.9634, 0.8365], ["N", 0.2187, 0.3372, 0.813], ["O", 0.2978, 0.125, 0.9613], ["O", 0.0027, 0.0137, 0.6407], ["Sc", 0.5168, 0.2342, 0.8847], ["O", 0.6466, 0.8301, 0.8982], ["Zr", 0.5017, 0.1832, 0.6667], ["O", 0.3771, 0.2878, 0.7673], ["Zr", 0.8366, 0.3376, 0.6637], ["O", 0.142, 0.2758, 0.9373], ["N", 0.8709, 0.2368, 0.8598], ["O", 0.5108, 0.4921, 0.6375], ["Zr", 0.4, 0.1125, 0.7671], ["N", 0.5169, 0.0541, 0.793], ["O", 0.7703, 0.7718, 0.7455], ["Sc", 0.1633, 0.6301, 0.9367], ["N", 0.1623, 0.3435, 0.6409], ["O", 0.5779, 0.8701, 0.7454], ["O", 0.1138, 0.8988, 0.8544], ["O", 0.9961, 0.6978, 0.8025], ["O", 0.5263, 0.5588, 0.9224], ["Sc", 0.4938, 0.7208, 0.9311], ["O", 0.0817, 0.4611, 0.7915], ["Sc", 0.6679, 0.0011, 0.6628], ["Zr", 0.7965, 0.9666, 0.7344], ["O", 0.5936, 0.4996, 0.8096], ["O", 0.8355, 0.1743, 0.6398], ["O", 0.1664, 0.8459, 0.6398], ["O", 0.9933, 0.3417, 0.6856], ["Zr", 0.0396, 0.3414, 0.8285], ["O", 0.3284, 0.4856, 0.6908], ["O", 0.1829, 0.8099, 0.955], ["Sc", 0.941, 0.8471, 0.7722], ["O", 0.0106, 0.9709, 0.9031], ["O", 0.0445, 0.7674, 0.7475], ["O", 0.5005, 0.398, 0.8682], ["O", 0.3122, 0.7906, 0.8255], ["N", 0.8361, 0.6771, 0.6432], ["O", 0.8095, 0.7027, 0.9133], ["Sc", 0.5967, 0.6277, 0.8824], ["O", 0.6642, 0.3377, 0.6396], ["O", 0.6973, 0.4852, 0.751], ["N", 0.667, 0.1809, 0.6865], ["O", 0.5609, 0.0536, 0.9101], ["O", 0.4817, 0.9945, 0.9625], ["O", 0.8191, 0.4889, 0.6891], ["Sc", 0.8288, 0.8393, 0.6647], ["Zr", 0.9421, 0.7987, 0.8767], ["Sc", 0.671, 0.0481, 0.9447], ["O", 0.8337, 0.0026, 0.6895], ["Sc", 0.5635, 0.0319, 0.7231], ["O", 0.328, 0.0981, 0.9063], ["Zr", 0.1603, 0.111, 0.9319], ["Sc", 0.1659, 0.1732, 0.7806], ["Zr", 0.309, 0.3108, 0.7246], ["Sc", 0.0131, 0.1854, 0.6671], ["Sc", 0.1781, 0.5108, 0.6654]]}, "definitions": "The barrier for holes is the channel's valence edge less the insulator's, and that for electrons is the insulator's conduction edge less the channel's. By our own rule, the glass's valence edge passes over one filled level for every 20 anions, which in oxides usually puts it 0.2 to 0.7 eV under the highest, and with nitrogen can put it further. Its conduction edge passes over up to as many empty levels that are spread over fewer than ten atoms.", "run_times": ["r²SCAN and HSE06 on the channel's crystal (4 atoms): 11 s on 16 vCPUs (Intel Xeon).", "melt, quench and vibrations of the glass with PET-MAD, 6 runs (107 atoms): 2,643 to 2,856 s each on 4 vCPUs (AMD EPYC).", "r²SCAN relaxation of the glass in the DFT code, 6 runs (107 atoms): 158 to 293 s each on 16 vCPUs (Intel Xeon).", "levels of the glass in the DFT code, once with HSE06 and twice with dielectric-dependent PBE0, 6 runs (107 atoms): 425 to 522 s each on 16 vCPUs (Intel Xeon).", "melt and quench of the insulator on the channel with PET-MAD, 10 runs (291 atoms): 739 to 2,515 s each on 16 vCPUs (AMD EPYC, Intel Xeon).", "r²SCAN relaxation of the stack in the DFT code, 10 runs (381 atoms): 373 to 883 s each on 16 vCPUs (Intel Xeon)."]}